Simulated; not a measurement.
{"formula": "NbSi2", "space_group": "P6_222", "property": "relaxed structure and ground state", "method": {"name": "r²SCAN+rVV10", "program": "dft", "in_general": "The crystal is relaxed with density functional theory in a plane-wave PAW code, using r²SCAN+rVV10, with spin. That is r²SCAN, a meta-GGA functional, with the nonlocal rVV10 term for dispersion forces. DFT starts from a learned potential's guess (PET-MAD or PET-OMat) where that lies near the starting structure, and from the starting structure too where the guess goes far. A few collinear magnetic orders are tried wherever a moment survives, and the relaxation keeps the starting symmetry unless such an order lowers it. All this is at 0 K, for perfectly ordered crystals, without zero-point energy, spin–orbit coupling or a Hubbard U."}, "structure": {"cell": {"a": 4.787, "c": 6.573}, "sites": [["Nb", "3c", 0.5, 0, 0], ["Si", "6i", 0.1585, 0.317, 0]], "relaxed_in": "r²SCAN+rVV10", "starting_structure": "a measured one from the Crystallography Open Database", "before_relaxation": {"space_group": "P6_222", "cell": {"a": 4.797, "c": 6.592}, "sites": [["Nb", "3c", 0.5, 0, 0], ["Si", "6i", 0.1593, 0.3186, 0]]}}, "values": {"volume_Å3_per_atom": 14.49, "density_g_per_cm3": 5.69, "formation_energy_eV_per_atom": -0.562, "cohesive_energy_eV_per_atom": 6.03, "band_gap_eV": 0.0, "magnetic_order": "none"}, "measured": ["Measured at an unlisted temperature: a = 4.797 Å and c = 6.592 Å (Materials Research Society Symposia Proceedings 646 N4.3.1, 2001; COD 1532204). The relaxed volume is 0.7% smaller. In the measured cell, the relaxed fractional coordinates put every atom within 0.01 Å of its measured place."], "notes_on_the_results": {"notes": ["Relaxed NbSi₂: space group P6_222, 9 atoms in the primitive cell, 14.49 Å³ per atom, 5.69 g/cm³", "Neighbours: Nb has 10 Si (4 at 2.61, 4 at 2.73 and 2 at 2.83 Å) and 4 Nb at 3.24 Å. Si has 5 Si (2 at 2.55, 1 at 2.63 and 2 at 2.83 Å) and 5 Nb (2 at 2.61, 2 at 2.73 and 1 at 2.83 Å).", "Formation energy: −0.562 eV per atom, from bcc Nb (space group Im-3m) and Si (space group Fd-3m).", "Cohesive energy: 6.03 eV per atom, from free atoms. The elements' own are Nb 6.77, Si 4.82. The calculated values leave out spin–orbit coupling, which lowers the cohesive energy of this crystal by 0.04 eV per atom, to 5.99. That estimate has only the changes in the elements' own cohesive energies.", "Magnetism: no moments. No lower state came from starting with parallel spins.", "Band gap (r²SCAN+rVV10): none, so it is a metal. The density of states at the Fermi level, averaged over about 0.1 eV, is 0.34 per eV per atom."]}, "run_times": {"this_calculation": ["r²SCAN+rVV10 single point, 5 runs (9 atoms): from 6 s (384 k-points, light settings) to 9 s (968 k-points) on 4 vCPUs, summing to 40 s.", "r²SCAN+rVV10 relaxation (9 atoms, 384 k-points, 5 steps): 4 s on 16 vCPUs (AMD EPYC).", "r²SCAN+rVV10 single point with band energies (9 atoms, 384 k-points, bands at 152 k-points): 5 s on 16 vCPUs (AMD EPYC).", "Together these used 5.1 vCPU-minutes."]}}